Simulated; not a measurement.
{"formula": "La2S3", "space_group": "Pnma", "property": "relaxed structure and formation energy", "method": {"name": "r²SCAN+rVV10", "program": "dft", "known_error": "On compounds with a large volume per atom in our tests, it missed measured formation enthalpies by 0.06 eV per atom and volumes by 1.7% on average. Its competing phases and elements may have used any of our builds. Put on one zero, their energies agreed within 0.13 meV per atom in nine of ten, but about one magnetic run in fifty ended in another state."}, "notes": ["A learned potential took the relaxation's first steps, and DFT finished it. No distortion of lower symmetry was looked for, except any that an order of spins or orbitals brings, so the crystal may be unstable against one.", "The hull is built from a list of measured and predicted phases of these elements, in the same method. Most of those were relaxed by a learned potential and then loosely by DFT, which in a few left the potential's cell as it was.", "A label such as La1 counts that element's sites, in the structure's order.", "The formation energy is relative to double hcp La and orthorhombic S₈.", "The gap in r²SCAN+rVV10 is typically 20 to 30% too narrow, by our tests."], "structure": {"cell": {"a": 7.587, "b": 4.15, "c": 15.844}, "sites": [["La", "4c", 0.145, 0.25, 0.2045], ["La", "4c", 0.2645, 0.25, 0.9558], ["S", "4c", 0.0103, 0.25, 0.3903], ["S", "4c", 0.1462, 0.25, 0.7802], ["S", "4c", 0.3714, 0.25, 0.567]], "relaxed_in": "r²SCAN+rVV10", "before_relaxation": {"source": "a measured one from the Crystallography Open Database", "space_group": "Pnma", "cell": {"a": 7.66, "b": 4.22, "c": 15.95}, "sites": [["La", "4c", 0.146, 0.25, 0.204], ["La", "4c", 0.265, 0.25, 0.955], ["S", "4c", 0.009, 0.25, 0.391], ["S", "4c", 0.144, 0.25, 0.779], ["S", "4c", 0.371, 0.25, 0.566]]}}, "values": {"formation_energy_eV_per_atom": -2.538, "energy_above_hull_meV_per_atom": 0, "cohesive_energy_eV_per_atom": 6.08, "band_gap_eV": 1.28, "gap_is_direct": true, "least_direct_gap_eV": 1.28, "density_g_per_cm3": 4.98, "volume_Å3_per_atom": 24.94, "magnetic_order": "none", "dimensions_of_bonding": 3, "is_polar": false, "nearest_neighbours_Å": {"La–S": 2.87}, "neighbours": {"La1": "8 S at 2.87 to 3.15 Å", "La2": "7 S at 2.88 to 3.07 Å", "S1": "5 La at 2.88 to 3.15 Å", "S2": "5 La (2 at 2.87, 1 at 2.92 and 2 at 3.04 Å)", "S3": "5 La (2 at 2.91, 1 at 3.00 and 2 at 3.01 Å)"}, "lowest_mixture_of_other_formulas": [{"formula": "La15S22", "space_group": "C2/m", "share_of_atoms": 0.911, "formation_energy_eV_per_atom": -2.482, "structure_is_by_analogy": true}, {"formula": "La10S19", "space_group": "P4_2/n", "share_of_atoms": 0.089, "formation_energy_eV_per_atom": -2.245, "structure_is_from": "the Materials Project"}], "energy_above_that_mixture_meV_per_atom": -77}, "measured": ["Measured at an unlisted temperature: a = 7.660 Å, b = 4.220 Å and c = 15.950 Å (Materials Research Bulletin 4, 227, 1969; COD 1527122). The relaxed volume is 3.2% smaller. In the measured cell, the relaxed fractional coordinates put every atom within 0.03 Å of its measured place.", "The measured enthalpy of formation is −2.454 eV per atom, taken here to be of the form with space group Pnma (quoted by Tiwari et al., arXiv:2101.04767, 2021).", "A measured enthalpy of formation is usually for about 298 K, and from the elements in their standard states. It includes zero-point motion and the heat that the compound and its elements take up from 0 K, which a calculated formation energy leaves out.", "Measured on La2S3 (phase not stated): band gap 2.8 eV.", "Measured on La2S3 (phase not stated): cohesive energy 6.04 eV per atom (heats of formation).", "Measured: density 4.9 g/cm³ (α, pycnometry).", "Measured: density 4.93 g/cm³ (type A).", "Measured: density 5 g/cm³ (orthorhombic).", "Measured: formation enthalpy -1184.1 kJ/mol, or -2.4545 eV/atom (rhomb, 298 K).", "Measured: formation enthalpy -1184 kJ/mol.", "Measured: formation enthalpy -1184.1 kJ/mol (rhomb, 298 K).", "Measured on La2S3 (γ, Th3P4-defect structure, I-43d): optical gap 2.9 eV.", "Measured on La2S3 (γ, Th3P4-defect structure, I-43d): optical gap 2.8 eV.", "Measured: volume 25.78 Å³/atom (diffraction)."], "notes_on_the_results": {"notes": ["Through its 8 S, La1 shares faces with 5 La, edges with 4 La, and corners with 9 La. Through its 7 S, La2 shares a face with 1 La, edges with 10 La, and corners with 5 La.", "Learned potentials relaxed some other structures of this formula and put them higher, and DFT didn't calculate them, so one may still be lower. The nearest are in space groups I-42d, P2_1/m and Ia-3, and are estimated to lie about 20, 40 and 70 meV per atom higher.", "The relaxed crystal is itself among the listed phases, one from the Materials Project, and the Materials Project or the COD lists a sample in its space group.", "No moments survive from a start with parallel spins.", "The band gap is direct, at Γ."]}, "run_times": {"relaxation_and_ground_state": ["r²SCAN+rVV10 single point (20 atoms, 16 k-points, spin-polarised): 59 s on 4 vCPUs (AMD EPYC).", "r²SCAN+rVV10 single point (20 atoms, 80 k-points): 11 s on 16 vCPUs (AMD EPYC).", "r²SCAN+rVV10 relaxation (20 atoms, 16 k-points, 5 steps): 11 s on 16 vCPUs (AMD EPYC).", "r²SCAN+rVV10 single point with band energies (20 atoms, 24 k-points, bands at 44 k-points): 15 s on 16 vCPUs (Intel Xeon).", "r²SCAN+rVV10 single point with band energies (20 atoms, 24 k-points, bands at 4 k-points): 12 s on 4 vCPUs (AMD EPYC).", "Together these used 15 vCPU-minutes."]}}